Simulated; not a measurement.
{"material": "amorphous SiO₂/largely crystalline HfO₂ with an oxide layer of 75% Al and 25% Li", "family": "dipole layers between amorphous silica and largely crystalline hafnia", "design": {"dopant": "Al", "codopant": "Li", "share": 25}, "added_cations_1e14_per_cm2": {"Al": 5.44, "Li": 1.81}, "method": "Learned potentials made this structure. NEP89 quenched the two films, and PET-MAD relaxed them, and then, with every mass set to 25 u, melted the middle of the stack at 5000 K, held it at 3200 K for 4.5 ps, cooled it to 1400 K in 9 ps and then to 100 K, and relaxed it. r²SCAN at 500 eV (PAW, Γ point, dipole correction) then relaxed it for up to 12 steps, towards 0.12 eV/Å. Atoms tagged 0 stayed where the potentials put them, and those tagged 2 moved as one body. The undoped stacks' and crystalline oxides' values were calculated beforehand in the DFT code, with the same PAW files. A threshold shift is the vacuum step of a blank, which is the same stack with a layer of HfO₂, less this stack's.", "check_against_measurements": "This method missed its check: for six elements, differences between mean shifts were 0.32 V off, where 0.25 was allowed and predicting no change gives 0.44. That supports a large change's direction, and not its size. The other quantities are unchecked. Measured with Al alone, in other stacks: +40 mV for each 10¹⁴/cm² (Suarez-Segovia et al., IEEE Electron Device Letters), and +0.12 V for 0.56 nm of its oxide (Zheng et al., IEEE Transactions on Electron Devices, 2022). No measured shift was compared for Li.", "limits": "There is no silicon channel, gate metal or fixed charge, and the layer was put at the interface by hand. The potentials have no explicit long-range electrostatics. PET-MAD's energies favour large dipoles more than r²SCAN's do, so it probably exaggerates differences between layers. The slab's free faces can set its gap. The melt's height is fixed by an assumed volume for each oxide, which the added thickness mostly repeats.", "note": "This is one small glass. Its step scatters from glass to glass by 0.6 to 1.2 V, depending on the layer, so only the mean of many is a prediction. A state's shares are as the DFT code divides it among the atoms, and another division would give other shares.", "zero_of_the_shifts": "The blank only adds HfO₂ to HfO₂, which should shift nothing, yet its vacuum step lies 0.26 ± 0.05 V from that of the stack with no layer, for an unknown cause. So the zero of these shifts is unsure by about that much, and those from the blank were mostly more negative than the measured ones.", "threshold_shift_of_all_cells_V": {"mean": -0.305, "standard_error": 0.081, "cells": 128, "mean_from_the_stack_with_no_layer": -0.041}, "r2SCAN": {"vacuum_step_hafnia_less_silica_eV": -1.806, "slab_gap_eV": 3.98, "highest_filled_state_shares": {"O": 0.95, "Si": 0.02, "Hf": 0.0, "Al": 0.02, "Li": 0.0}, "lowest_empty_state_shares": {"O": 0.39, "Si": 0.0, "Hf": 0.61, "Al": 0.0, "Li": 0.0}, "threshold_shift_V": 0.838, "largest_force_left_eV_per_angstrom": 0.051, "dopants": {"Al": {"effective_coordination_number": 3.73, "oxygen_bond_angstrom": 1.756, "share_of_its_oxygens_on_Si": 0.63, "share_of_its_oxygens_on_Hf": 0.32}, "Li": {"effective_coordination_number": 3.02, "oxygen_bond_angstrom": 1.975, "share_of_its_oxygens_on_Si": 0.17, "share_of_its_oxygens_on_Hf": 1.0}}, "Si_O_Si_bridges": 42, "oxygens_on_one_Si": 12, "O_O_bonds": 0}, "structure_from_the_learned_potentials": {"cell_angstrom": [10.5, 10.5, 28.0], "elements": "O O O Si O O Si O O Si Si Si O O Si Si O Si O Si O Si Si Si O O Si O Si O O O Si Si O O Si O O Si O O Si O O O O O O O O O O Si O Si Si O O Si O O O O O O O O Si O O O O Hf Hf O O O O O O O O Hf Hf O O Hf O O O Hf O O O O Hf Hf O O O O Hf O Hf O O O Hf O Hf Hf O O O O O Hf Hf Hf O O O Hf Hf O O Hf O Hf O O O Hf O Hf O O O O Hf O Hf O O Al Al O Li Al O Li O O O O O Al O Al O Al", "tags": "011011110011110001000010000011011101011110111101000011001110011110001010212112212221211212111111112222111222212212111221122122111222221121122211111111111111111111", "positions_angstrom": [[9.99, 1.163, 5.204], [6.627, 1.134, 10.77], [1.72, 7.262, 10.781], [6.334, 0.602, 6.994], [10.192, 8.346, 9.188], [7.172, 4.909, 12.435], [8.332, 3.884, 12.767], [10.308, 8.979, 11.968], [8.33, 4.993, 7.697], [7.31, 4.896, 8.961], [1.245, 2.704, 8.562], [4.734, 8.745, 9.746], [8.746, 10.186, 10.272], [0.422, 3.003, 9.93], [10.016, 8.405, 7.585], [2.273, 7.023, 6.814], [2.165, 5.665, 5.916], [7.196, 6.352, 11.6], [5.89, 4.426, 8.28], [10.462, 2.546, 5.994], [2.137, 4.033, 7.986], [7.879, 7.685, 5.771], [2.889, 4.716, 12.217], [8.198, 4.75, 6.08], [9.816, 9.944, 7.084], [5.176, 10.099, 6.442], [4.969, 8.501, 6.664], [7.59, 0.715, 5.976], [6.837, 1.17, 12.359], [6.828, 6.037, 10.02], [8.616, 7.689, 7.209], [4.04, 3.633, 12.522], [9.936, 4.241, 10.238], [10.19, 9.413, 10.441], [2.608, 6.528, 8.339], [8.368, 3.985, 9.867], [9.007, 10.452, 5.759], [1.649, 4.12, 13.077], [2.597, 4.864, 10.593], [7.194, 10.344, 9.932], [2.844, 1.226, 11.354], [3.49, 7.952, 6.22], [2.987, 7.532, 11.778], [6.231, 7.273, 12.515], [0.953, 10.372, 10.116], [4.69, 9.58, 14.566], [8.546, 9.016, 5.007], [8.686, 6.882, 11.638], [6.987, 0.029, 8.359], [0.841, 7.789, 6.864], [8.214, 6.169, 5.237], [1.482, 3.083, 5.633], [4.218, 7.594, 10.722], [4.838, 0.724, 14.606], [6.249, 7.796, 5.926], [5.566, 3.624, 6.882], [1.814, 6.023, 9.72], [2.825, 8.861, 12.628], [2.341, 1.553, 8.786], [2.477, 4.132, 6.401], [10.492, 2.224, 7.576], [7.798, 2.404, 12.672], [6.177, 9.167, 10.364], [3.614, 9.919, 9.642], [3.252, 6.225, 12.722], [5.664, 2.043, 7.194], [4.088, 3.887, 6.253], [4.992, 8.235, 8.253], [2.437, 0.472, 10.013], [6.736, 4.058, 5.833], [0.232, 5.51, 9.604], [9.41, 3.754, 5.65], [3.611, 0.41, 20.979], [9.346, 0.332, 18.837], [2.199, 5.667, 21.464], [2.799, 3.673, 17.213], [7.013, 9.573, 15.628], [8.82, 2.168, 22.943], [8.822, 9.164, 22.944], [5.272, 7.878, 17.848], [1.084, 0.417, 21.178], [6.335, 3.918, 21.179], [0.762, 9.168, 22.99], [6.291, 6.004, 17.493], [10.115, 0.416, 22.571], [10.14, 5.549, 18.469], [2.199, 7.404, 17.407], [2.2, 9.167, 21.464], [9.733, 4.247, 11.906], [8.82, 5.668, 22.946], [6.087, 6.589, 15.543], [8.992, 3.872, 18.804], [10.27, 2.308, 18.94], [7.942, 0.525, 17.515], [7.636, 2.31, 19.359], [8.499, 8.374, 14.119], [3.524, 7.295, 18.851], [6.47, 2.082, 17.631], [8.863, 7.411, 20.986], [3.57, 9.165, 22.937], [8.863, 0.412, 20.988], [0.761, 2.168, 22.992], [1.514, 9.337, 17.262], [4.983, 2.296, 19.042], [6.417, 8.045, 14.311], [6.336, 0.419, 21.178], [3.61, 3.914, 20.98], [1.082, 3.917, 21.176], [4.863, 7.417, 22.565], [2.44, 5.586, 19.37], [7.451, 9.168, 21.471], [2.198, 2.168, 21.463], [7.852, 9.162, 19.363], [6.009, 2.167, 22.992], [2.737, 9.251, 19.231], [5.399, 1.674, 15.746], [0.297, 3.185, 16.212], [4.863, 0.416, 22.564], [10.115, 3.916, 22.57], [1.33, 2.19, 17.53], [2.448, 2.188, 19.365], [1.085, 7.416, 21.178], [6.336, 7.418, 21.18], [3.888, 3.997, 18.839], [4.863, 3.917, 22.565], [6.01, 5.667, 22.993], [8.985, 1.164, 14.962], [6.81, 9.218, 17.578], [4.894, 5.75, 18.948], [7.45, 2.168, 21.47], [3.568, 2.165, 22.934], [3.57, 5.668, 22.935], [0.763, 5.666, 22.99], [10.115, 7.416, 22.57], [2.713, 0.584, 17.26], [9.16, 7.235, 18.9], [3.612, 7.413, 20.979], [5.593, 4.029, 17.273], [10.328, 8.852, 18.552], [8.86, 3.915, 20.988], [7.45, 5.668, 21.472], [6.01, 9.169, 22.992], [3.798, 0.608, 18.937], [7.641, 5.562, 19.223], [7.898, 7.386, 17.38], [2.836, 9.645, 14.134], [9.243, 2.739, 15.591], [0.213, 0.447, 17.342], [1.396, 5.603, 17.692], [8.326, 10.155, 14.53], [5.47, 0.13, 18.007], [4.274, 3.467, 15.952], [7.323, 10.346, 13.077], [1.692, 9.295, 15.337], [5.347, 1.363, 13.098], [0.096, 6.507, 13.686], [3.238, 1.006, 14.139], [0.165, 4.852, 13.482], [9.164, 3.985, 14.201], [9.618, 7.68, 12.888], [8.169, 3.291, 16.973], [3.646, 1.971, 12.611]]}, "structure_after_r2SCAN": {"cell_angstrom": [10.5, 10.5, 28.0], "elements": "O O O Si O O Si O O Si Si Si O O Si Si O Si O Si O Si Si Si O O Si O Si O O O Si Si O O Si O O Si O O Si O O O O O O O O O O Si O Si Si O O Si O O O O O O O O Si O O O O Hf Hf O O O O O O O O Hf Hf O O Hf O O O Hf O O O O Hf Hf O O O O Hf O Hf O O O Hf O Hf Hf O O O O O Hf Hf Hf O O O Hf Hf O O Hf O Hf O O O Hf O Hf O O O O Hf O Hf O O Al Al O Li Al O Li O O O O O Al O Al O Al", "tags": "011011110011110001000010000011011101011110111101000011001110011110001010212112212221211212111111112222111222212212111221122122111222221121122211111111111111111111", "positions_angstrom": [[9.99, 1.163, 5.204], [6.744, 1.182, 10.73], [1.793, 7.289, 10.791], [6.334, 0.602, 6.994], [10.232, 8.354, 9.18], [7.314, 4.979, 12.476], [8.474, 3.944, 12.764], [10.412, 9.046, 11.924], [8.33, 4.993, 7.697], [7.31, 4.896, 8.961], [1.262, 2.703, 8.547], [4.836, 8.792, 9.744], [8.852, 10.25, 10.212], [0.45, 3.012, 9.917], [10.016, 8.405, 7.585], [2.273, 7.023, 6.814], [2.165, 5.665, 5.916], [7.298, 6.396, 11.588], [5.89, 4.426, 8.28], [10.462, 2.546, 5.994], [2.137, 4.033, 7.986], [7.879, 7.685, 5.771], [3.015, 4.754, 12.176], [8.198, 4.75, 6.08], [9.816, 9.944, 7.084], [5.176, 10.099, 6.442], [4.969, 8.501, 6.664], [7.59, 0.715, 5.976], [6.977, 1.242, 12.311], [6.865, 6.039, 10.034], [8.616, 7.689, 7.209], [4.196, 3.691, 12.43], [9.978, 4.265, 10.205], [10.286, 9.456, 10.394], [2.608, 6.528, 8.339], [8.403, 4.007, 9.866], [9.007, 10.452, 5.759], [1.801, 4.131, 13.052], [2.661, 4.894, 10.57], [7.29, 10.372, 9.912], [2.908, 1.284, 11.357], [3.49, 7.952, 6.22], [3.079, 7.571, 11.765], [6.356, 7.339, 12.502], [1.082, 10.362, 10.056], [4.892, 9.687, 14.532], [8.546, 9.016, 5.007], [8.787, 6.933, 11.573], [6.987, 0.029, 8.359], [0.841, 7.789, 6.864], [8.214, 6.169, 5.237], [1.482, 3.083, 5.633], [4.298, 7.643, 10.707], [5.037, 0.835, 14.576], [6.249, 7.796, 5.926], [5.566, 3.624, 6.882], [1.852, 6.049, 9.727], [2.967, 8.91, 12.613], [2.396, 1.587, 8.77], [2.477, 4.132, 6.401], [10.492, 2.224, 7.576], [7.931, 2.472, 12.64], [6.297, 9.176, 10.36], [3.774, 10.02, 9.658], [3.358, 6.26, 12.694], [5.664, 2.043, 7.194], [4.088, 3.887, 6.253], [4.992, 8.235, 8.253], [2.544, 0.521, 10.002], [6.736, 4.058, 5.833], [0.279, 5.534, 9.587], [9.41, 3.754, 5.65], [4.094, 0.533, 20.886], [9.749, 0.486, 18.751], [2.682, 5.79, 21.371], [3.222, 3.799, 17.103], [7.275, 9.707, 15.554], [9.303, 2.291, 22.851], [9.305, 9.287, 22.852], [5.714, 8.01, 17.814], [1.567, 0.54, 21.086], [6.818, 4.042, 21.086], [1.245, 9.291, 22.898], [6.715, 6.13, 17.411], [10.598, 0.54, 22.478], [10.575, 5.666, 18.356], [2.663, 7.531, 17.315], [2.683, 9.29, 21.372], [9.845, 4.305, 11.871], [9.304, 5.792, 22.854], [6.38, 6.72, 15.5], [9.43, 3.998, 18.705], [10.724, 2.471, 18.835], [8.37, 0.633, 17.403], [8.098, 2.394, 19.263], [8.689, 8.444, 14.039], [3.971, 7.42, 18.767], [6.88, 2.191, 17.554], [9.346, 7.534, 20.894], [4.053, 9.288, 22.844], [9.346, 0.536, 20.895], [1.244, 2.291, 22.899], [1.912, 9.442, 17.212], [5.417, 2.416, 18.959], [6.612, 8.178, 14.251], [6.819, 0.542, 21.086], [4.093, 4.037, 20.888], [1.565, 4.04, 21.083], [5.346, 7.54, 22.473], [2.89, 5.706, 19.274], [7.934, 9.291, 21.379], [2.681, 2.291, 21.371], [8.305, 9.29, 19.274], [6.492, 2.29, 22.9], [3.176, 9.375, 19.157], [5.677, 1.786, 15.679], [0.683, 3.215, 16.051], [5.346, 0.539, 22.472], [10.598, 4.04, 22.477], [1.754, 2.311, 17.407], [2.892, 2.312, 19.258], [1.568, 7.539, 21.085], [6.819, 7.542, 21.088], [4.317, 4.112, 18.732], [5.346, 4.04, 22.472], [6.493, 5.79, 22.9], [9.318, 1.204, 14.837], [7.232, 9.338, 17.5], [5.329, 5.861, 18.853], [7.933, 2.291, 21.378], [4.051, 2.288, 22.842], [4.053, 5.791, 22.843], [1.246, 5.789, 22.898], [10.598, 7.539, 22.477], [3.136, 0.681, 17.151], [9.59, 7.352, 18.792], [4.095, 7.536, 20.887], [6.03, 4.141, 17.189], [10.759, 8.959, 18.476], [9.343, 4.038, 20.895], [7.934, 5.791, 21.38], [6.493, 9.292, 22.899], [4.216, 0.729, 18.836], [8.09, 5.687, 19.143], [8.32, 7.507, 17.282], [3.042, 9.743, 14.086], [9.602, 2.762, 15.504], [0.634, 0.574, 17.298], [1.848, 5.762, 17.594], [8.575, 10.233, 14.414], [5.907, 0.253, 17.954], [4.716, 3.636, 15.856], [7.486, 10.422, 13.024], [1.916, 9.376, 15.291], [5.492, 1.438, 13.039], [0.249, 6.548, 13.589], [3.425, 1.105, 14.129], [0.326, 4.892, 13.421], [9.352, 4.031, 14.172], [9.762, 7.71, 12.803], [8.588, 3.373, 16.897], [3.776, 2.039, 12.569]]}, "run_times": ["melt and quench of 2 cells with the learned potential PET-MAD, 64 runs (162 atoms): 2,732 to 5,122 s each on 4 vCPUs (AMD EPYC, Intel Xeon).", "r²SCAN relaxation, 128 runs (162 atoms): 128 to 1,038 s each on 16 vCPUs (AMD EPYC, Intel Xeon).", "HSE06 single point, 4 runs (162 atoms): 562 to 957 s each on 16 vCPUs (AMD EPYC, Intel Xeon)."]}